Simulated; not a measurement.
{"formula": "ZnO", "space_group": "P6_3mc", "property": "point defect", "of": {"defect": "interstitial O"}, "method": {"name": "HSE06 supercell at one k-point, with the atoms held where r²SCAN left them after a search in PBEsol, and corrected for its size", "program": "VASP 6.6.1, with our DFT code for the band gap and the permittivities, and pydefect 0.10.1 for the correction"}, "notes": ["Charges from +2 to −2 were calculated, in a supercell of 108 atoms whose images lie 9.7 Å apart. There, at one mean-value k-point, away from Γ, VASP relaxed 23 defect structures with PBEsol, and then, with r²SCAN, the best at each charge that the defect held. A relaxation stops, often at its first step in the second functional, once it is predicted to gain under 4 meV more in the first or 8 meV in the second, and that gain is counted. One that runs out of steps may have up to 50 meV left. The size correction (after Kumagai and Oba) uses a static permittivity of 9.1 to 9.4 by axis.", "Each charge's spin was chosen at a k-point that splits degenerate levels, and in PBEsol unless another came close there, so a higher one may be the true one. Only its likeliest places were calculated, so a lower one may have been missed. Only the nearest neighbours are listed, so longer bonds may be left out.", "The remaining notes are on the crystal's structure and ground state.", "A crystal with this formula and space group has been made, but this one began from another, predicted structure, and needn't have the same arrangement of atoms.", "The gap of an oxide of Zn, Cd, In or tetravalent Sn in r²SCAN is often half the real one."], "caution": "Some of these results are doubtful; see the notes after them.", "values": {"host_band_gap_eV": 2.44, "stable_charges": [1, 0], "transition_levels": [{"charges": "+1/0", "above_valence_band_eV": 0.33, "below_conduction_band_eV": 2.11}]}, "structure": {"cell": {"a": 3.224, "c": 15.732}, "sites": [["Zn", "2a", 0, 0, 0], ["Zn", "2b", "1/3", "2/3", 0.1665], ["Zn", "2b", "1/3", "2/3", 0.8333], ["O", "2a", 0, 0, 0.1252], ["O", "2b", "1/3", "2/3", 0.292], ["O", "2b", "1/3", "2/3", 0.9588]], "relaxed_in": "r²SCAN", "starting_structure": "a calculated one from the Open Quantum Materials Database"}, "ground_state": {"method": "r²SCAN", "program": "our DFT code", "energy_above_hull_meV_per_atom": 6, "magnetic_order": "none"}, "notes_on_the_results": {"notes": ["VASP then ran HSE06 on four of the defect's structures and on the perfect cell, with the atoms held. Those are the states that were stable in r²SCAN or might become so, and the hybrid hasn't tested any other charge. The valence-band top is the perfect cell's highest level, moved by r²SCAN's step from its k-point to the true top, and the gap of 2.4 eV is HSE06's by our DFT code.", "As the Fermi level rises through the gap, the defect's charge goes from +1 to 0. (+1/0) lies 0.33 eV above the valence-band top and 2.11 eV below the conduction-band bottom. No negative state was found to be stable in the gap (though the crossing (0/−2) lies only 0.34 eV inside the conduction band).", "Counting from the valence-band top, the study from r²SCAN's energies, in the same gap, has (+1/0) at 0.87 eV.", "At a charge of 0, it has 1 O at 1.48 Å, and one O atom has moved 0.7 Å away from it. At a charge of +1, with one unpaired electron and 65% of the atoms' spin on two O, it has 1 O at 1.42 Å.", "At a charge of +1, HSE06 leaves a force of 3.0 eV/Å, net of any in the perfect cell, on an atom, so that state might gain up to some tenths of an eV by relaxing.", "HSE06 often makes so wide a gap too narrow, by a few tenths of an eV or, in the widest, by over 2 eV, so levels may lie further from one edge or both than is given, and one just inside the true gap may be missed.", "The remaining notes are on the crystal's structure and ground state.", "The crystal lies 6 meV per atom above another structure of this formula, a measured one (COD 2300450) in space group P6_3mc too but with its atoms arranged differently."], "on_the_method": {"known_error": "This sort of defect wasn't checked systematically, but donors' levels deeper than 0.1 eV were 0.3 eV from measured ones on average, and anion vacancies' 0.5 eV."}}, "run_times": {"this_property": ["Our DFT code, r²SCAN single point (12 atoms, 98 k-points): 8 s on 4 vCPUs (AMD EPYC).", "Our DFT code, HSE06 single point (12 atoms, 162 k-points): 40 s on 16 vCPUs (AMD EPYC).", "Our DFT code, r²SCAN single point with band energies (12 atoms, 162 k-points, bands at 4 k-points): 9 s on 4 vCPUs (AMD EPYC).", "Our DFT code, r²SCAN DFPT Γ-point phonons, permittivity and Born charges with their ground state (12 atoms, 200 k-points, 675-point k-mesh for the density and further k-points of its own for the field's response): 90 s on 16 vCPUs (AMD EPYC).", "pydefect, finite-size charge corrections, 22 runs: 2 to 4 s each on 4 vCPUs, summing to 65 s.", "Its runs, timed or not, include those on the perfect crystal, and the semilocal search for the defect's structures."]}}